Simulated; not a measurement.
{"formula": "Zr4Ru3Cu", "space_group": "Pmmm", "property": "Mössbauer parameters", "of": {"nucleus": "99Ru"}, "method": {"name": "r²SCAN", "program": "dft", "known_error": "In our tests its isomer shifts missed 11 measured ones by 0.06 mm/s on average, of a range of 1.9."}, "notes": ["The parameters are for atoms at rest. Velocities are for the γ ray of 89.4 keV. The coupling is eQVzz, for the excited level's tabulated quadrupole moment Q of +231 mb (Stone, IAEA, INDC(NDS)-0833, 2021). A site's number counts its element's sites in the structure's order.", "The isomer shift is against Ru metal, from the density at the nucleus by a straight line that is fitted to the measured shifts of 11 sites. Four of those are complex ions, which we calculated in salts of our own choice. We haven't compared this nucleus's calculated couplings with measured ones."], "structure": {"cell": {"a": 3.247, "b": 4.612, "c": 9.253}, "sites": [["Zr", "1a", 0, 0, 0], ["Zr", "1c", 0, 0, 0.5], ["Zr", "2r", 0, 0.5, 0.2496], ["Ru", "1f", 0.5, 0.5, 0], ["Ru", "2s", 0.5, 0, 0.2492], ["Cu", "1h", 0.5, 0.5, 0.5]], "relaxed_in": "r²SCAN", "starting_structure": "a calculated one from the Alexandria database"}, "values": {"sites": {"Ru1": {"isomer_shift_mm_per_s": -0.05, "quadrupole_coupling_mm_per_s": 0.05, "Vzz_1e21_V_per_m2": 0.69, "asymmetry": 0.06, "Vzz_axis": "along b"}, "Ru2": {"isomer_shift_mm_per_s": 0.08, "quadrupole_coupling_mm_per_s": 0.07, "Vzz_1e21_V_per_m2": 0.86, "asymmetry": 0.16, "Vzz_axis": "along b"}}, "mean_isomer_shift_mm_per_s": 0.04}, "ground_state": {"method": "r²SCAN", "program": "dft", "energy_above_hull_meV_per_atom": 23, "magnetic_order": "none"}, "notes_on_the_results": {"notes": ["At Ru1, a coarser mesh of k-points changes the quadrupole coupling by 0.01 mm/s.", "By Löwdin's projections, Ru1's d orbitals hold 7.44 electrons, and dxy + dx²−y² − (dxz + dyz)/2 − dz² is −0.02, with z along the axis of Vzz; Ru2's d orbitals hold 7.42 electrons, and dxy + dx²−y² − (dxz + dyz)/2 − dz² is −0.01, with z along the axis of Vzz. These counts move charge from anions to cations, so they compare only between sites with like neighbours, and to about 0.03 electron. A positive imbalance makes Vzz more positive, but uneven p orbitals, which aren't counted, often outweigh it."]}, "run_times": {"this_property": ["r²SCAN single point with electric field gradients, 2 runs (8 atoms): 15 s (1,300 k-points) and 26 s (2,808 k-points) on 16 vCPUs (AMD EPYC).", "r²SCAN single point (8 atoms, 616 k-points): 38 s on 4 vCPUs (AMD EPYC).", "Together these used 13 vCPU-minutes."]}}